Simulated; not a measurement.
{"formula": "MgScCrS4", "space_group": "Imma", "property": "magnetocrystalline anisotropy and orbital moments", "method": {"name": "r²SCAN with spin–orbit coupling, in the projected form, by second variation, without the spins' canting", "program": "dft", "known_error": "On insulators with first-row d³ or high-spin d⁵ ions in our tests, it missed the measured anisotropy by up to 0.35 meV per magnetic atom. On eight of those in the DFT code, second variation missed by up to 0.13 meV, which was half of that crystal's measured value, and gave the wrong sign for one with a tiny anisotropy. r²SCAN has no unique form for spins that can tilt. On 60 random magnets with small cells, in the DFT code but with older PAW data and coarser k-meshes, the spin–orbit part in its multicollinear form, which we trust less, differed from the projected form's by a median of 21%, and had the other sign for 6."}, "notes": ["The anisotropy is for 0 K, and includes the dipolar energy. We haven't tested the orbital moments against measurements.", "An element's sites are numbered as they come in the structure.", "The remaining notes are on the crystal's structure and ground state.", "r²SCAN can choose the wrong magnetic order, or give one to a crystal that really has none."], "caution": "Some of these results are doubtful; see the notes after them.", "structure": {"cell": {"a": 7.35, "b": 7.394, "c": 10.421}, "sites": [["Mg", "4e", 0, 0.25, 0.6237], ["Sc", "4a", 0, 0, 0], ["Cr", "4c", 0.25, 0.25, 0.25], ["S", "8h", 0, 0.0287, 0.247], ["S", "8i", 0.2386, 0.25, 0.0162]], "relaxed_in": "r²SCAN", "starting_structure": "a calculated one from the Materials Project"}, "values": {"anisotropy_constant_MJ_per_m3": 0.014, "anisotropy_energy_meV_per_magnetic_atom": 0.012, "easy_axis": "a", "hard_axis": "c", "direction_is_clear_of_the_known_error": false, "orbital_moments_μB": {"spins along a": {"Cr": -0.016}, "spins along b": {"Cr": -0.017}}}, "ground_state": {"method": "r²SCAN", "program": "dft", "energy_above_hull_meV_per_atom": 27, "magnetic_order": "antiferromagnetic"}, "notes_on_the_results": {"notes": ["In the calculated order, spins are parallel out to 3.67 Å, and opposed in all of the Cr–Cr pairs at 6.39 Å and in none at 7.35 Å. The real crystal's pattern can be another.", "Spin–orbit coupling is added to the collinear state by second variation. In r²SCAN the spin moments within atomic spheres are Cr ±2.78, S1 ±0.04 μB. Without spin–orbit coupling, and on a rough k-mesh, the gap is about 2.0 eV.", "The easiest direction comes out as a. Spins along b cost 0.0120 meV per magnetic atom more, and along c, the hardest, 0.0143. The barrier between the first two is K = 0.0136 MJ/m³, to within about 0.0006 from the k-points and their smearing. K is less than semilocal functionals usually miss by in an insulator, so which direction is easier isn't settled.", "In meV per magnetic atom, the energy along b less that along a is made of −0.0173 from spin–orbit coupling in second variation and +0.0294 from the dipolar fields between the atoms (without a sample's shape). Half the change in each element's spin–orbit energy is Mg +0.0002, Sc +0.0004, Cr −0.0150, S −0.0028. That splits what two elements cause together equally between them, and would add up to the first part if second order were exact.", "Orbital moments are means over a site's atoms, projected on orthogonalised (Löwdin) atomic orbitals, in second variation, and positive where parallel to the atom's spin.", "The dipolar part is summed over the spin density of the run without spin–orbit coupling. It leaves out each atom's field on itself, taking an atom to be all the points that lie nearest to it. With touching spheres as the atoms, it would be +0.0279 meV per magnetic atom, in place of +0.0294.", "In its projected form, r²SCAN sees the spin density only along the direction that is being tested, so a tilt of the spins away from that direction has no exchange field. Symmetry lets the spins cant when they lie along some of these directions. The projected form leaves out the energy of that canting, which can exceed the whole anisotropy, and reverse its sign. Second variation in the multicollinear form, which includes canting but can also give an ion a false anisotropy, above all one of spin ½, would make the whole energy along b less that along a +0.0091 meV per magnetic atom, in place of +0.0120.", "The finest k-mesh has 216 points, with a smearing of 0.05 eV. The directions are compared by their free energies at that smearing. The PAW data and the cutoff, of 528 eV, are the defaults of the DFT code.", "The remaining notes are on the crystal's structure and ground state.", "Without a U, the gap in r²SCAN of a compound with moments on an open d shell can be several times too narrow."]}, "run_times": {"this_property": ["r²SCAN single point (28 atoms, 3×3×3 k-mesh, spin-polarised): 21 s on 8 vCPUs (Intel Xeon).", "NumPy and SciPy, dipolar sum over the spin density: 26 s on 8 vCPUs (Intel Xeon).", "r²SCAN single point with force-theorem magnetic anisotropy, continued from the converged state, 2 runs (28 atoms, 3×3×3 k-mesh, 6×6×6 k-mesh for the non-self-consistent bands, spin-polarised): 3.2 to 4.8 min each on 8 vCPUs (Intel Xeon).", "Together these used 70 vCPU-minutes."]}}